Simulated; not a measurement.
{"formula": "AgTcO4F", "space_group": "P-1", "property": "band gap", "method": {"name": "HSE06, without phonons or spin–orbit coupling", "program": "dft", "known_error": "We have no test on such magnets, and in our tests on 44 magnetic insulators of 3d metals HSE06 missed the measured gap by 0.7 eV on average."}, "notes": ["Whether the gap is direct is judged in the zone of the magnetic cell, which is twice as large as the crystal's primitive cell and folds its bands.", "The remaining notes are on the crystal's structure and ground state.", "r²SCAN+rVV10 can choose the wrong magnetic order, or give one to a crystal that really has none."], "structure": {"cell": {"a": 5.218, "b": 5.578, "c": 6.849, "alpha": 75.26, "beta": 78.33, "gamma": 77.82}, "sites": [["Ag", "2i", 0.2338, 0.1202, 0.3274], ["Tc", "2i", 0.2893, 0.3721, 0.782], ["O", "2i", 0.0131, 0.4857, 0.3012], ["O", "2i", 0.2413, 0.1496, 0.0079], ["O", "2i", 0.3831, 0.6089, 0.8469], ["O", "2i", 0.4334, 0.7378, 0.3848], ["F", "2i", 0.1637, 0.0681, 0.6465]], "relaxed_in": "r²SCAN+rVV10", "starting_structure": "a calculated one from the Alexandria database"}, "values": {"band_gap_eV": 1.9, "gap_type": "direct", "least_direct_gap_eV": 1.9, "sizes_of_the_largest_moments_within_atomic_spheres_μB": {"Ag": 0.54, "F": 0.12}}, "ground_state": {"method": "r²SCAN+rVV10", "program": "dft", "energy_above_hull_meV_per_atom": 94, "band_gap_eV": 0.61, "magnetic_order": "antiferromagnetic"}, "notes_on_the_results": {"notes": ["The remaining notes are on the crystal's structure and ground state.", "The crystal's relaxation began in space group C2/m with 14 atoms in the primitive cell, and didn't keep that symmetry."]}, "run_times": {"this_property": ["HSE06 single point with band energies (28 atoms, 3×3×3 k-mesh, bands at 9 k-points, spin-polarised): 5.7 min on 16 vCPUs (Intel Xeon).", "PBEsol+U single point (28 atoms, 8 k-points, spin-polarised): 31 s on 4 vCPUs (Intel Xeon).", "PBEsol+U single point (28 atoms, 8 k-points, spin-polarised): 7 s on 16 vCPUs (Intel Xeon).", "PBEsol+U search for the lowest filling of the orbitals (28 atoms, 8 k-points, spin-polarised, light settings): 14 s on 4 vCPUs (Intel Xeon).", "HSE06 single point with band energies (28 atoms, 3×3×3 k-mesh, bands at 9 k-points, spin-polarised): 18 min on 16 vCPUs (Intel Xeon).", "Together these used 6.5 vCPU-hours."]}}